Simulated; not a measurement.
{"property": "core-level binding energies and their shifts (XPS)", "surface": "amorphous InGaZnO₄ with 6.9 OH per nm²", "species": "ClF3 (chlorine trifluoride), after a reaction on the surface. It is split into ClF2O (with O from the slab, bonded to the surface's In) and F (bonded to the surface's In). Within the adsorbate 1 Cl–F bond opened. Within the slab 1 In–O, 1 Zn–O and 1 O–H bonds opened and 1 O–H bond formed.", "structure_from": "r²SCAN+rVV10 in our DFT code relaxed it, after a search with a learned potential. That search was for the whole adsorbate and met this product on the way, so other products may lie lower, and the barrier to it wasn't calculated. In that functional it lies at -2.45 eV from the clean slab and the free adsorbate.", "series": ["Core levels of the products of the adsorption of fluorinating gases on amorphous InGaZnO₄ with 6.9 OH per nm², changing the gas", "Core levels of the products of the adsorption of the compounds MF3 on amorphous InGaZnO₄ with 6.9 OH per nm², changing the central atom M", "Core levels of the products of the adsorption of ClF3 on hydroxylated amorphous oxides, changing the oxide"], "slab": "The slab was cut from a glass that the learned potential PET-MAD-S 1.6 quenched from the melt, and that r²SCAN+rVV10 relaxed to zero stress. Its lower part is held, and carries three split water molecules. That potential placed the water, and annealed the slab, and r²SCAN+rVV10 then chose among several forms. Here its cell has 55 O, 12 Zn, 12 In, 12 Ga, 14 H, Cl and 3 F in all, on 1.16 nm², which makes 0.86 of the added species per nm². This is one patch of 1.2 nm² of one glass, whose sites differ from each other and from other patches'. The clean face is metastable, as a rearranged form of a slab of 105 atoms lies about 0.4 eV lower in r²SCAN+rVV10.", "definition": "A binding energy is the energy that takes one electron out of that atom's core shell, with the other electrons relaxed and the nuclei held, as in the main line of an X-ray photoelectron spectrum (XPS). It counts from the clean face's vacuum level, with the substrate's own lines held where they are on the clean face, as spectra are aligned in practice. A measured spectrum counts from the sample's Fermi level, and so lies several eV lower, so it's the distances between the lines here, the substrate's included, that compare with one. A shift is this line less the other, so that a positive one is a higher binding energy. Its initial-state part is the change in the depth of the shell's Kohn–Sham level without a hole, and its final-state part is the rest, which is negative where the hole is better screened. Satellites, multiplets and vibrations are left out.", "method": "Plane-wave PAW DFT in VASP 6.6.1, in r²SCAN, HSE06 and PBEsol, all on that one structure, with a cutoff of 450 eV, real-space projectors, Gaussian smearing of 0.05 eV, the Γ point, and the Coulomb kernel cut off across the vacuum. The PAW files are O, Zn, In_d, Ga_d, H, Cl_GW and F. Each energy is the difference of two self-consistent total energies, with and without the hole (ΔSCF). The hole is spherical and has no spin, and the rest of the core is frozen. The runs have no spin. The electron leaves the slab. Our own classical correction turns the thin slab, with a hole in every cell, into a thick solid with one hole. It treats the hole as a charge in a layered dielectric (after Komsa and Pasquarello, Phys. Rev. Lett. 110, 095505, 2013), whose permittivity is the slab's own answer to a field in r²SCAN. With a hole the bands' fillings are held, with few or no empty bands, so VASP's warnings of too few bands and of their order are expected. The energy is minimised until a step gains under 3 meV, or for at most 16 steps (twice, if those still gain over 30), in PBEsol from the ground state's orbitals, and then in each other functional from the last one's. That aims at the state which grows out of the ground state, though where the hole pulls an empty level down, electrons can drift into it. Charges are Bader's, from critic2, and count the hole's own. They're only a rough guide to a shift, since a hole makes its atom's basin swell, and the border between two atoms of one element moves easily. So a species' gain of Bader electrons overstates what the hole draws from the slab, most of all where its atom is bonded to the surface. A bond here is a distance within about 0.4 Å of the sum of two covalent radii.", "scale": "The calculation gives only differences, so each functional is made to match one measured line of each element, which no shift depends on: Cl 2p3/2 at 207.39 eV in HCl gas (as given by Beach, 1985); F 1s at 694.31 eV in HF gas (as given by Beach, 1985); In 3d5/2 at 443.9 eV from the Fermi level in indium (as given by the X-Ray Data Booklet), with HSE06 made to match r²SCAN on InMe3 gas instead; O 1s at 539.9 eV in H2O gas (as given by Ozaki et al., 2016); Zn 2p3/2 at 1021.8 eV from the Fermi level in zinc (as given by the X-Ray Data Booklet), with HSE06 made to match r²SCAN on ZnMe2 gas instead; Ga 2p3/2 at 1116.4 eV from the Fermi level in gallium (as given by the X-Ray Data Booklet), with HSE06 made to match r²SCAN on GaMe3 gas instead. ", "known_errors": "Our lab check was on OH, water and small molecules on oxides, half of them on TiO₂. r²SCAN missed 14 measured shifts between two lines of one element in one sample by 0.30 eV on average, or 11% of their mean size (HSE06 by 0.31 eV and PBEsol by 0.29 eV), and by 1.1 at most, and had the right sign in 14 of the 14 of 0.2 eV or more. It missed 4 distances between lines of unlike elements by 0.34 eV on average, or 0.16% (HSE06 by 0.26 eV and PBEsol by 0.53 eV), and by 0.5 at most. That met our own marks. It had no case like this one, with such a species on this sort of substrate, so these values' errors may be larger. The scale of In, Zn and Ga is set in a metallic crystal, and carries over to other materials less well. On such scales r²SCAN's binding energies of gases were off from measurements by -0.1 to +0.1 eV for Sn, -1.2 to -0.3 eV for Ti, -1.1 to -0.3 eV for Cr, +0.3 to +0.4 eV for Fe and +0.2 to +0.9 eV for Co (at most 0.3%), and no other element was tested. A distance between such a line and another element's has that error too, and shifts between like compounds should be surer. On the molecules by which we chose the PAW files, r²SCAN's shifts differed on average from those of all-electron PySCF, whose whole core relaxes, by 0.09 eV for Cl (3%; 7 molecules; 0.03 eV in the final-state part alone), 0.03 eV for F (3%; 8 molecules; 0.01 eV in the final-state part alone), 0.04 eV for In (2%; 3 molecules; 0.08 eV in the final-state part alone), 0.03 eV for O (2%; 8 molecules; 0.05 eV in the final-state part alone), 0.14 eV for Zn (6%; 3 molecules; 0.29 eV in the final-state part alone) and 0.04 eV for Ga (2%; 4 molecules; 0.29 eV in the final-state part alone). In tests on a few insulators and semiconductors, a line moved by 0.03 eV on average and 0.16 at most with the holes twice as far apart, at the same coverage (21 holes, in PBEsol); by 0.03 eV on average and 0.10 at most with a thicker slab (9 holes, in PBEsol); by 0.01 eV on average and 0.08 at most with a finer k-mesh (15 holes, in PBEsol); by 0.03 eV on average and 0.13 at most with a cutoff of 600 eV and exact projectors (9 holes, in r²SCAN). Between our thin slabs of one compound, the distance of the substrate's own lines from each other varies by up to about 0.4 eV (0.7 in SrTiO₃). No shift of a surface species from a free molecule was checked against measurements, and such a one also has the error of the face's vacuum level. The lines are for this coverage, and include the field of the species in the other cells. In three PBEsol tests outside metals, a quarter of the coverage moved a line by 0.14 to 0.37 eV, or 14 to 27% of the species' change to the vacuum level. A line also depends on its structure: bonds 0.02 Å shorter moved one molecule's Hf 4f by 0.22 eV.", "substrate": {"about": "Its own lines are of a hole on one atom near the clean slab's middle, which is only 5 Å under its outermost atoms, moved by their initial-state shifts to the mean of that element's atoms there.", "binding_energy_eV": {"In 3d5/2": {"r²SCAN": 448.97, "HSE06": 449.05, "PBEsol": 448.82}, "Ga 2p3/2": {"r²SCAN": 1121.72, "HSE06": 1121.84, "PBEsol": 1121.49}, "Zn 2p3/2": {"r²SCAN": 1025.85, "HSE06": 1025.97, "PBEsol": 1025.75}, "O 1s": {"r²SCAN": 534.55, "HSE06": 534.54, "PBEsol": 534.64}}, "standard_deviation_of_those_atoms'_levels_in_r²SCAN_eV": {"In": 0.35, "Ga": 0.36, "Zn": 0.21, "O": 0.43}, "electronic_permittivity_in_the_slab's_middle_in_r²SCAN": 4.0, "change_of_the_vacuum_level_from_the_clean_face's_in_r²SCAN_eV": 0.85}, "lines": [{"line": "Cl 2p3/2", "atom": "Cl1", "which_is": "Cl in ClF, bonded to F, and to O of the surface", "atoms_like_it_with_itself": 1, "bond_lengths_ang": {"F": [1.79], "surface O": [1.52]}, "hydrogen_bonds": ["accepted from O, 2.46 Å from the H"], "height_over_the_clean_face's_outermost_heavy_atom_ang": 0.8, "binding_energy_eV": {"r²SCAN": null, "HSE06": null, "PBEsol": null}}, {"line": "F 1s", "atom": "F2", "which_is": "F, bonded to In of the surface", "atoms_like_it_with_itself": 1, "bond_lengths_ang": {"surface In": [2.09]}, "height_over_the_clean_face's_outermost_heavy_atom_ang": -0.5, "binding_energy_eV": {"r²SCAN": 687.77, "HSE06": 687.72, "PBEsol": 687.77}, "shifts": [{"from": "free ClF3's F bonded to Cl (the mean of 3 such atoms, at 693.16 eV in r²SCAN, which lie from 692.35 to 694.77)", "eV": {"r²SCAN": -5.39, "HSE06": -5.4, "PBEsol": -5.41}, "initial-state_part_in_r²SCAN_eV": -4.15, "final-state_part_in_r²SCAN_eV": -1.24}], "in_r²SCAN": {"bader_charge_without_and_with_the_hole_e": [-0.78, -0.02], "species'_gain_of_bader_electrons_with_the_hole": 0.28, "correction_for_the_hole's_images_already_included_eV": 2.78}}, {"line": "F 1s", "atom": "F3", "which_is": "F, bonded to In of the surface", "atoms_like_it_with_itself": 1, "bond_lengths_ang": {"surface In": [2.15]}, "height_over_the_clean_face's_outermost_heavy_atom_ang": 0.1, "binding_energy_eV": {"r²SCAN": 688.26, "HSE06": 688.16, "PBEsol": 688.27}, "shifts": [{"from": "free ClF3's F bonded to Cl (the mean of 3 such atoms, at 693.16 eV in r²SCAN, which lie from 692.35 to 694.77)", "eV": {"r²SCAN": -4.9, "HSE06": -4.95, "PBEsol": -4.9}, "initial-state_part_in_r²SCAN_eV": -3.14, "final-state_part_in_r²SCAN_eV": -1.76}], "in_r²SCAN": {"bader_charge_without_and_with_the_hole_e": [-0.67, -0.01], "species'_gain_of_bader_electrons_with_the_hole": 0.25, "correction_for_the_hole's_images_already_included_eV": 2.88}}, {"line": "F 1s", "atom": "F4", "which_is": "F in ClF, bonded to Cl", "atoms_like_it_with_itself": 1, "bond_lengths_ang": {"Cl": [1.79]}, "hydrogen_bonds": ["accepted from O, 1.88 Å from the H"], "height_over_the_clean_face's_outermost_heavy_atom_ang": 0.9, "rerun": "So r²SCAN and HSE06 were run again from r²SCAN's own ground state, which stops sooner, with less of that transfer, and those are the values here. Where a transfer is real, the first value may be the better one. PBEsol's correction for the images takes the new dipole too. At first r²SCAN gave 689.12 eV.", "doubt": "Its energy was slow to settle, probably as electrons drifted into a level that the hole pulls down. So every functional's value may include some or all of that transfer, and a measured line may be split, or lie higher. ", "binding_energy_eV": {"r²SCAN": 689.29, "HSE06": 689.33, "PBEsol": 689.26}, "shifts": [{"from": "free ClF3's F bonded to Cl (the mean of 3 such atoms, at 693.16 eV in r²SCAN, which lie from 692.35 to 694.77)", "eV": {"r²SCAN": -3.87, "HSE06": -3.78, "PBEsol": -3.92}, "initial-state_part_in_r²SCAN_eV": -1.83, "final-state_part_in_r²SCAN_eV": -2.04}], "in_r²SCAN": {"bader_charge_without_and_with_the_hole_e": [-0.49, 0.06], "species'_gain_of_bader_electrons_with_the_hole": 0.34, "correction_for_the_hole's_images_already_included_eV": 2.95}}, {"line": "In 3d5/2", "atom": "In5", "which_is": "surface In bonded to 4 O, and to 2 F of the species", "atoms_like_it_with_itself": 1, "bond_lengths_ang": {"O": [2.05, 2.12, 2.21, 2.41], "species F": [2.09, 2.15]}, "height_over_the_clean_face's_outermost_heavy_atom_ang": -1.2, "binding_energy_eV": {"r²SCAN": 449.3, "HSE06": 449.38, "PBEsol": 449.15}, "shifts": [{"from": "the substrate's own line", "eV": {"r²SCAN": 0.33, "HSE06": 0.33, "PBEsol": 0.33}, "initial-state_part_in_r²SCAN_eV": -0.1, "final-state_part_in_r²SCAN_eV": 0.43}], "in_r²SCAN": {"bader_charge_without_and_with_the_hole_e": [2.02, 2.49], "correction_for_the_hole's_images_already_included_eV": 2.66}}, {"line": "O 1s", "atom": "O6", "which_is": "surface O bonded to Cl of the species", "atoms_like_it_with_itself": 1, "bond_lengths_ang": {"species Cl": [1.52]}, "hydrogen_bonds": ["accepted from O, 1.51 Å from the H"], "height_over_the_clean_face's_outermost_heavy_atom_ang": 1.5, "doubt": "Its energy was slow to settle, probably as electrons drifted into a level that the hole pulls down. So every functional's value may include some or all of that transfer, and a measured line may be split, or lie higher. ", "binding_energy_eV": {"r²SCAN": 537.2, "HSE06": 537.4, "PBEsol": 537.12}, "shifts": [{"from": "the substrate's own line", "eV": {"r²SCAN": 2.65, "HSE06": 2.86, "PBEsol": 2.48}, "initial-state_part_in_r²SCAN_eV": 1.7, "final-state_part_in_r²SCAN_eV": 0.95}], "in_r²SCAN": {"bader_charge_without_and_with_the_hole_e": [-0.83, -0.51], "correction_for_the_hole's_images_already_included_eV": 2.97}}, {"line": "Zn 2p3/2", "atom": "Zn7", "which_is": "surface Zn bonded to 4 O", "atoms_like_it_with_itself": 1, "bond_lengths_ang": {"O": [1.86, 1.94, 2.03, 2.07]}, "height_over_the_clean_face's_outermost_heavy_atom_ang": -2.5, "binding_energy_eV": {"r²SCAN": 1026.17, "HSE06": 1026.33, "PBEsol": 1026.05}, "shifts": [{"from": "the substrate's own line", "eV": {"r²SCAN": 0.32, "HSE06": 0.36, "PBEsol": 0.3}, "initial-state_part_in_r²SCAN_eV": 0.15, "final-state_part_in_r²SCAN_eV": 0.17}], "in_r²SCAN": {"bader_charge_without_and_with_the_hole_e": [1.31, 1.9], "correction_for_the_hole's_images_already_included_eV": 2.55}}, {"line": "O 1s", "atom": "O8", "which_is": "surface O bonded to 2 H and Zn", "atoms_like_it_with_itself": 1, "bond_lengths_ang": {"H": [0.99, 1.03], "Zn": [2.03]}, "hydrogen_bonds": ["donated to O, 1.78 Å from the H", "donated to O, 1.51 Å from the H", "donated to Cl, 2.46 Å from the H"], "height_over_the_clean_face's_outermost_heavy_atom_ang": -0.2, "binding_energy_eV": {"r²SCAN": 538.07, "HSE06": 538.11, "PBEsol": 537.92}, "shifts": [{"from": "the substrate's own line", "eV": {"r²SCAN": 3.52, "HSE06": 3.58, "PBEsol": 3.28}, "initial-state_part_in_r²SCAN_eV": 1.92, "final-state_part_in_r²SCAN_eV": 1.6}], "in_r²SCAN": {"bader_charge_without_and_with_the_hole_e": [-1.35, -0.85], "correction_for_the_hole's_images_already_included_eV": 2.78}}], "agreement_of_the_functionals": {"shifts_whose_sign_they_agree_on": 7, "shifts_whose_sign_they_disagree_on": 0, "their_mean_span": "0.13 eV, or 4% of the shifts' mean size"}, "clean_face's_top_atoms'_binding_energies_in_r²SCAN_eV": ["O bonded to H, Ga and In, 2.7 Å deep: 535.99", "O bonded to H, Ga and In, 0.3 Å deep: 537.20", "Zn bonded to 4 O, 1.8 Å deep: 1026.25", "In bonded to 5 O, 1.4 Å deep: 449.67", "O bonded to H and Ga, 0.0 Å deep: 536.09", "O bonded to H and Ga, 0.4 Å deep: 536.46", "O bonded to H and 2 Zn, 1.8 Å deep: 536.45", "O bonded to H, In and Zn, 0.5 Å deep: 535.83"], "structure": {"about": "In Å, with z along the outward normal. The atoms with lines are numbered, and the rest of the species and the slab's nearest atoms follow.", "cell_ang": [[10.829, 0.0, 0.0], [0.318, 10.751, 0.0], [0.0, 0.0, 24.0]], "atoms": ["Cl1 0.00 0.00 0.00", "F2 1.72 1.29 -1.26", "F3 -0.86 1.83 -0.65", "F4 1.09 -1.42 0.12", "In5 0.48 2.79 -2.03", "O6 -1.23 -0.46 0.76", "Zn7 0.27 -0.31 -3.31", "O8 -3.01 -0.75 -1.02", "H -3.93 -0.97 -0.71", "H -2.36 -0.66 -0.23", "O 0.19 1.53 -3.62", "H 1.42 -1.82 -1.69", "O 1.16 -1.88 -2.62", "O 1.39 -0.38 -5.00", "Zn -2.95 0.51 -2.61", "O -1.71 -0.89 -3.52", "O -0.31 4.54 -1.12", "O 2.47 3.75 -2.02", "H 2.90 3.23 -1.33", "Zn -2.13 -2.37 -2.48", "O -0.27 4.28 -3.77", "H -0.82 4.45 -0.31", "O -5.60 -1.47 -1.00", "Zn 2.42 -1.96 -4.15", "O -2.57 2.29 -2.93", "H 0.16 -3.29 -3.05", "Ga -5.37 -1.41 -2.82", "O -4.73 0.21 -3.34", "Ga 1.58 1.45 -5.47", "O -4.13 -2.76 -3.16", "Ga -1.13 5.48 -2.55", "O -2.27 -3.88 -1.42"]}, "run_times": ["the ground state of a slab in VASP, in PBEsol and then r²SCAN and then HSE06, with its answer to a field (109 atoms): 1,294 s on 16 vCPUs (AMD EPYC).", "a core hole of a slab in VASP, in PBEsol and then r²SCAN and then HSE06, 8 runs (109 atoms): 879 to 1,567 s each on 16 vCPUs (AMD EPYC, Intel Xeon).", "a core hole of a slab in VASP, in r²SCAN and then HSE06 (109 atoms): 1,360 s on 16 vCPUs (Intel Xeon)."]}